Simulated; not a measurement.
{"formula": "TiMnSi4", "space_group": "P2", "property": "Bader charges", "method": {"name": "r²SCAN, with Bader's analysis of the density", "program": "our DFT code", "known_error": "In our tests on over 100 crystals, our DFT code's and VASP's mean charges of an element differed by 0.01 e in the median, and by about 0.3 e at most, in perchlorates, where our DFT code's match a calculation with all the electrons."}, "notes": ["Sites are numbered by element in the order of the structure's list, and are given only where an element's atoms differ by 0.05 e or more.", "A Bader charge is not an oxidation state: in a salt it's usually smaller, and in an alloy it also counts how the atoms share the space.", "Our own script averages the atoms' charges, and gives any maximum of the density on a bond between two like atoms of a non-metal or metalloid to those atoms.", "Electrons between the atoms, as in an electride, count as an atom's unless the density has a maximum there.", "The remaining notes are on the crystal's structure and ground state.", "r²SCAN can give a metal moments that are too large, or that the real one lacks, and can choose the wrong order."], "structure": {"cell": {"a": 4.547, "b": 12.843, "c": 4.574, "beta": 119.17}, "sites": [["Ti", "1a", 0, 0, 0], ["Ti", "1a", 0, 0.4959, 0], ["Ti", "1c", 0.5, 0.6644, 0], ["Mn", "1b", 0, 0.3305, 0.5], ["Mn", "1b", 0, 0.834, 0.5], ["Mn", "1c", 0.5, 0.1639, 0], ["Si", "2e", 0.1728, 0.167, 0.3426], ["Si", "2e", 0.1749, 0.6664, 0.341], ["Si", "2e", 0.3359, 0.496, 0.6567], ["Si", "2e", 0.3354, 0.8314, 0.1737], ["Si", "2e", 0.3369, 0.998, 0.6638], ["Si", "2e", 0.342, 0.3288, 0.1692]], "relaxed_in": "r²SCAN", "starting_structure": "a calculated one from the Alexandria database"}, "values": {"mean_charges_e": {"Ti": 1.21, "Mn": 0.33, "Si": -0.38}, "charges_of_unlike_sites_e": {"Si1": -0.3, "Si2": -0.47, "Si3": -0.45, "Si4": -0.4, "Si5": -0.36, "Si6": -0.32}, "mean_basin_volumes_Å3": {"Ti": 9.3, "Mn": 11.0, "Si": 14.4}}, "ground_state": {"method": "r²SCAN", "program": "our DFT code", "energy_above_hull_meV_per_atom": 88, "magnetic_order": "antiferromagnetic"}, "run_times": {"this_property": ["Our DFT code, r²SCAN single point with Bader charges (36 atoms, 192 k-points, spin-polarised): 3.2 min on 16 vCPUs (Intel Xeon)."]}}